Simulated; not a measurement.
{"formula": "Rb3CuMg2Cl9", "space_group": "C2/m", "property": "effective masses", "method": {"name": "r²SCAN+rVV10 without spin–orbit coupling or phonons, as the bare bands' conductivity masses, averaged over each edge's carriers at 300 K", "program": "The DFT code and BoltzTraP2 26.3.1"}, "notes": ["A carrier's mass is the harmonic mean over directions.", "The distance to the next band is the least at one k-point, among the states within 0.1 eV of the edge.", "The moments are held in their order, which a real crystal may have lost at 300 K. Another order, even of nearly the same energy, can halve or double a heavy mass.", "Values are capped at 50 mₑ. A heavier mass is only rough, and the interpolation's noise can make it far too light.", "The remaining notes are on the crystal's structure and ground state.", "Without a U, the gap in r²SCAN+rVV10 of a compound with moments on an open d shell can be several times too narrow.", "r²SCAN+rVV10 can choose the wrong magnetic order, or give one to a crystal that really has none."], "caution": "Some of these results are doubtful; see the notes after them.", "values": {"electron_mass_mₑ": 4.6, "electron_masses_by_direction_mₑ": {"along b": 2.2, "normal to the bc plane": 5.8, "along c": 34}, "electron_density_of_states_mass_mₑ": 3.9, "effective_density_of_conduction_states_at_300_K_per_cm3": 1.9e+20, "distance_to_the_next_conduction_band_of_its_spin_eV": 3.63, "hole_mass_mₑ": 2.9, "hole_masses_by_direction_mₑ": {"along b": 0.98, "at 10° from c": "over 50", "at 10° from the normal to the bc plane": "over 50"}, "hole_density_of_states_mass_mₑ": 4.9, "effective_density_of_valence_states_at_300_K_per_cm3": 2.8e+20, "distance_to_the_next_valence_band_of_its_spin_eV": 0.35}, "structure": {"cell": {"a": 12.05, "b": 7.031, "c": 8.555, "beta": 91.39}, "sites": [["Rb", "2a", 0, 0, 0], ["Rb", "4i", 0.3385, 0, 0.3333], ["Cu", "2c", 0, 0, 0.5], ["Mg", "4i", 0.3326, 0, 0.8314], ["Cl", "2b", 0, 0.5, 0], ["Cl", "4e", 0.25, 0.25, 0], ["Cl", "4i", 0.1481, 0, 0.6696], ["Cl", "8j", 0.0933, 0.2513, 0.3388]], "relaxed_in": "r²SCAN+rVV10", "starting_structure": "a calculated one from the Alexandria database"}, "ground_state": {"method": "r²SCAN+rVV10", "program": "dft", "energy_above_hull_meV_per_atom": 32, "magnetic_order": "antiferromagnetic"}, "notes_on_the_results": {"notes": ["Holes: 0.98 mₑ along b, 92 at 10° from c and 480 at 10° from the normal to the bc plane, with a harmonic mean of 2.91. Their density-of-states mass, with all bands and valleys, is 4.94 mₑ. At the edge's own wavevector, the next band of its spin lies 0.35 eV lower. Among the states within 0.1 eV of the edge, that vertical distance is no smaller.", "The gap of these bands, 0.51 eV, is well under HSE06's, 2.33, but HSE06 can overstate the gaps of such compounds, so either may be the nearer.", "The magnetic cell is twice as large as the crystal's primitive cell. That folds the bands, so the next band can be the same one, brought from another wavevector.", "The remaining notes are on the crystal's structure and ground state.", "The crystal's relaxation began in space group P-3m1 with 15 atoms in the primitive cell, and didn't keep that symmetry.", "Against the structure on which the magnetic orders were first compared, the lowest one's relaxation strains the crystal by up to 1.4% and shifts atoms by up to 0.21 Å."], "on_the_method": {"known_error": "We have no test on magnets or on bands as narrow as its electrons', whose masses depend strongly on the functional, and whose real carriers often hop as small polarons."}}, "run_times": {"this_property": ["r²SCAN+rVV10 single point with band energies, 5 runs (30 atoms, 72 k-points, spin-polarised): from 45 s (bands at 26 k-points) to 4.9 min (bands at 320 k-points) on 16 vCPUs, summing to 13 min.", "BoltzTraP2, band interpolation and Boltzmann transport (30 atoms, 8 bands, 272 irreducible k-points): 4 s on 4 vCPUs (Intel Xeon).", "Together these used 3.4 vCPU-hours."]}}